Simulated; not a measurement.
{"formula": "Sn2Ta2O7", "space_group": "Fd-3m", "property": "a U for most anions' p and metals' d shells, and the gap", "method": {"name": "ACBN0, starting from the crystal as relaxed in r²SCAN", "program": "Octopus 16.4; Quantum ESPRESSO 7.5", "run_in": "PBEsol+U by ACBN0", "as_run": ["Octopus calculated a U, less its J, for each shell below, from its own orbitals and occupations by ACBN0, self-consistently in PBEsol, without spin or spin–orbit coupling and with no atom moved."], "by_quantity": ["band gap: PBEsol with ACBN0's U's"], "in_general": "ACBN0 gives most anions' p shells and most metals' filled or filling d shells a U, from their Hartree–Fock energy, self-consistently in PBEsol without spin–orbit coupling. Its orbitals aren't orthogonalised, which can change gaps by 1 eV. A magnet starts from its ground state's order, and its orbitals' states aren't searched. On 67 crystals, four magnetic, our tests missed measured gaps by 0.5 eV on average, and by up to 2.4. Octopus calculates the U's and the bands, and Quantum ESPRESSO checks the gap with the same U's. Our own scripts read the gaps from them."}, "notes": ["Octopus calculated a U, less its J, for each shell below, from its own orbitals and occupations by ACBN0, self-consistently in PBEsol, without spin or spin–orbit coupling and with no atom moved.", "The band edges were sought on the k-mesh, and at the ground state's own edges and nearest valleys."], "values": {"band_gap_by_ACBN0_in_eV": 1.44, "mean_U_of_the_most_electronegative_anion's_p_shell_by_ACBN0_in_eV": 8.4}, "structure": {"origin_choice": 2, "cell": {"a": 10.629}, "sites": [["Sn", "16c", 0, 0, 0], ["Ta", "16d", 0.5, 0.5, 0.5], ["O", "8a", 0.125, 0.125, 0.125], ["O", "48f", 0.4377, 0.125, 0.125]], "relaxed_in": "r²SCAN", "starting_structure": "a calculated one from the Materials Project"}, "notes_on_the_results": {"notes": ["Hubbard U: Sn 4d 17.13, Ta 5d 0.98, O1 2p 7.07 and O2 2p 8.60 eV. No other shell gets one. A state counts towards a U by its share on that shell, so the U is smaller, often by half, where the shell's band mixes with another.", "Band gap: those U's give 1.44 eV (Quantum ESPRESSO, which checks it, gives 1.46 eV). It is indirect, and the least direct one is 1.59 eV. In plain PBEsol, on the same structure, the gap is 1.47 eV."]}, "run_times": {"this_calculation": ["Octopus, PBEsol ACBN0 self-consistent DFT+U ground state with a second run without U (22 atoms, 2×2×2 k-mesh, 44×44×44 real-space grid): 66 min on 16 vCPUs (Intel Xeon)."]}}